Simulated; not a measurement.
{"formula": "BiO2", "space_group": "Pmc2_1", "property": "relaxed structure and formation energy", "method": {"name": "r²SCAN", "program": "dft", "known_error": "On oxides and halides in our tests, it missed measured formation enthalpies by 0.07 eV per atom and volumes by 1% on average. Its competing phases and elements may have used any of our builds. Put on one zero, their energies agreed within 0.13 meV per atom in nine of ten, but about one magnetic run in fifty ended in another state."}, "notes": ["The values with spin–orbit coupling rest on a further run, with no atom moved. All the others leave it out. In our tests on four compounds of Pb, formation energies lay 0.12 eV per atom below measured enthalpies on average without the coupling, and 0.03 below with it.", "The hull is built from a list of measured and predicted phases of these elements, in the same method. Most of those were relaxed by a learned potential and then loosely by DFT, which in a few left the potential's cell as it was.", "Without spin–orbit coupling, which lowers free atoms of Tl, Pb, Bi and Po, the cohesive energy is too high.", "A label such as Bi1 counts that element's sites, in the structure's order.", "The formation energy is relative to rhombohedral Bi and O₂ molecules."], "caution": "Some of these results are doubtful; see the notes after them.", "values": {"formation_energy_eV_per_atom": -0.964, "energy_above_hull_meV_per_atom": 136, "cohesive_energy_eV_per_atom": 3.62, "band_gap_eV": 1.07, "gap_is_direct": false, "least_direct_gap_eV": 1.37, "density_g_per_cm3": 7.6, "volume_Å3_per_atom": 17.55, "magnetic_order": "none", "formation_energy_with_spin_orbit_eV_per_atom": -0.809, "band_gap_with_spin_orbit_eV": 0.99, "least_direct_gap_with_spin_orbit_eV": 1.29, "dimensions_of_bonding": 3, "is_polar": true, "nearest_neighbours_Å": {"Bi–O": 2.04}, "neighbours": {"Bi1 and Bi2": "6 O at 2.04 to 2.22 Å [BiO₆ octahedron, angles 77 to 105°]", "Bi3": "6 O (5 at 2.25 to 2.34 and 1 at 2.62 Å)", "Bi4": "6 O at 2.22 to 2.58 Å", "O1 and O4": "3 Bi (1 at 2.04 and 2 at 2.34 Å)", "O2, O3, O6 and O7": "3 Bi at 2.10 to 2.29 Å", "O5 and O8": "3 Bi (2 at 2.15 to 2.16 and 1 at 2.58 to 2.62 Å, the nearest two 104 to 105° apart)"}, "shortest_distances_of_other_pairs_Å": {"Bi–Bi": 3.41}, "lowest_mixture_of_other_formulas": [{"formula": "Bi4O7", "space_group": "P-1", "share_of_atoms": 0.917, "formation_energy_eV_per_atom": -1.197, "structure_is_from": "the Materials Project"}, {"formula": "O2", "space_group": "C2/m", "share_of_atoms": 0.083, "formation_energy_eV_per_atom": -0.028, "structure_is_from": "the Materials Project"}], "energy_above_that_mixture_meV_per_atom": 135}, "measured": ["Measured on BiO2 (C2/c): band gap 2.0 eV (powder).", "Measured on BiO2 (C2/c): optical gap 2.0 eV (at an unstated temperature).", "Measured on Bi2O4 (monoclinic, C2/c): optical gap 2.0 eV (powder, UV-Vis diffuse reflectance).", "Measured on BiO2 (P21/m): volume 23.80 Å³/atom (298 K, diffraction)."], "structure": {"cell": {"a": 3.414, "b": 11.507, "c": 10.721}, "sites": [["Bi", "2a", 0, 0.1808, 0], ["Bi", "2a", 0, 0.3056, 0.482], ["Bi", "2b", 0.5, 0.0927, 0.6481], ["Bi", "2b", 0.5, 0.399, 0.1584], ["O", "2a", 0, -0.0089, 0.5462], ["O", "2a", 0, 0.2233, 0.657], ["O", "2a", 0, 0.3622, 1.0217], ["O", "2a", 0, 0.3518, 0.2986], ["O", "2b", 0.5, 0.1675, 0.8791], ["O", "2b", 0.5, 0.2076, 0.1286], ["O", "2b", 0.5, 0.1848, 0.4635], ["O", "2b", 0.5, 0.4125, 0.5274]], "relaxed_in": "r²SCAN", "before_relaxation": {"source": "a calculated one from the Materials Project", "space_group": "Pmc2_1", "cell": {"a": 3.447, "b": 12.036, "c": 10.595}, "sites": [["Bi", "2a", 0, 0.1199, 0], ["Bi", "2a", 0, 0.3437, 0.44], ["Bi", "2b", 0.5, 0.1597, 0.6424], ["Bi", "2b", 0.5, 0.3626, 0.0925], ["O", "2a", 0, 0.0411, 0.577], ["O", "2a", 0, 0.2894, 0.6343], ["O", "2a", 0, 0.2966, 0.9676], ["O", "2a", 0, 0.3614, 0.2433], ["O", "2b", 0.5, 0.0947, 0.8729], ["O", "2b", 0.5, 0.1726, 0.1195], ["O", "2b", 0.5, 0.2251, 0.4389], ["O", "2b", 0.5, 0.4558, 0.4668]]}}, "notes_on_the_results": {"notes": ["DFT reaches this structure both by itself and after a learned potential has taken the relaxation's first steps. No distortion of lower symmetry was looked for, except any that an order of spins or orbitals brings, so the crystal may be unstable against one.", "The crystal's relaxation moved far from the starting structure.", "Through its 6 O, each Bi shares edges with 4 Bi, and corners with 4 Bi (Bi–O–Bi 126 to 133°).", "The crystal lies 136 meV per atom above another structure of this formula, a measured one (COD 9009765) in space group C2/c. That structure has a formation energy of −1.100 eV per atom and 14.2 Å³ per atom, and is listed with 12 atoms in its primitive cell. On its own mesh of k-points, that structure's gap is 1.7 eV in r²SCAN.", "No moments survive from a start with parallel spins.", "The band gap is indirect, from the zone-boundary point k = (0.5, 0, 0) to the zone-boundary point k = (0, 0.5, 0). The least direct gap lies at the zone-boundary point k = (0, 0.5, 0). Here k is in the reciprocal axes of the conventional cell.", "At its size, the gap in r²SCAN is typically 20 to 40% too narrow, by our tests, and can be under half the real one."]}, "run_times": {"relaxation_and_ground_state": ["The learned potential PET-MAD, first guess at the structure, which DFT may not use (24 atoms): 18 s on 4 vCPUs (AMD EPYC).", "r²SCAN single point, 3 runs (24 atoms): from 16 s (20 k-points) to 40 s (24 k-points, spin-polarised) on 4 vCPUs (AMD EPYC), summing to 96 s.", "r²SCAN single point (24 atoms, 108 k-points): 9 s on 16 vCPUs (AMD EPYC).", "r²SCAN relaxation, 2 runs (24 atoms, 24 k-points): 21 s (9 steps) and 21 s (11 steps) on 16 vCPUs (AMD EPYC).", "r²SCAN single point with band energies, 2 runs (24 atoms, 24 k-points): 13 s (bands at 23 k-points) and 26 s (bands at 63 k-points) on 16 vCPUs (AMD EPYC).", "r²SCAN single point with band energies (24 atoms, 24 k-points, bands at 7 k-points): 20 s on 4 vCPUs (AMD EPYC).", "r²SCAN+SOC single point with band energies (24 atoms, 20 k-points, bands at 14 k-points): 29 s on 16 vCPUs (AMD EPYC).", "Together these used 41 vCPU-minutes."]}}